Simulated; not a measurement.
{"subject": "Segregation of B to the coincidence interface of Ru(0001) with O-terminated α-quartz SiO2(0001)", "series": ["Guests at the coincidence interface of Ru(0001) with O-terminated α-quartz SiO2(0001), in which the guest changes", "B at the interfaces of Ru (hcp), in which the other material or the faces that meet changes"], "method": "Plane-wave PAW r²SCAN, at a cutoff of 540 eV, with no spin–orbit coupling, zero-point energy or entropy. The periodic cell has 159 sites and one guest for every 0.82 nm² of the interface, 9.8 Å from its images. Its size is fixed, and its second interface, whose atoms are held, is 14.3 Å away across the Ru. The learned potential PET-MAD proposed forms at the interface from 100 starts, and from more in a second search. r²SCAN relaxed 10 of those forms, mostly the likeliest to be lowest. The perfect crystal, in a cell of 96 sites, was searched likewise. The starts had the guest both on sites and in holes, and an atom that it replaces goes to the perfect crystal. Some of the forms at the interface came instead from our search for this guest's hops. A guest beside a vacancy wasn't tried, and a large one may lie lower there. Nor was it tried on the sites of the SiO2 or inside that, where it may lie lower. Relaxations ran to 0.015 eV/Å, looser than the program's default, on 6 k-points with a Gaussian smearing of 0.25 eV. Each energy is a single point on 31 k-points, at a smearing of 0.15 eV, with a search for lower electronic states, extrapolated to no smearing. In those the program solves a few k-points and interpolates to the rest, which isn't its default, and the search's trials take a coarser mesh. The other cells' meshes are about as dense. The other methods are such single points on r²SCAN's lowest structures, scaled to their own volume of Ru: PBEsol (510 eV, lengths × 0.9954) and RPBE (510 eV, lengths × 1.0116). Neighbours are an element's atoms up to 1.25 times as far as its nearest. A segregation energy is a form's energy less that of the guest's lowest form in the perfect crystal, so a negative one means that the interface binds it. Whether the guest would dissolve or precipitate isn't tested.", "known_errors": "In our tests on 6 cases at interfaces, twice the area moved the lowest segregation energy by 0.04 eV on average (8% of the mean size, and at most 0.11 eV), and the change in the work of separation by 0.07 eV on average (8% of the mean size, and at most 0.18 eV). Harder searches on other potentials found a form over 0.05 eV lower, in the bulk or at the interface, in none of 20 random cases, and on the faces in 4 of 20. None of those tests had a compound wire or SiO2. ", "lab_check": "Too few measurements could be compared to pass or fail our segregation energies at interfaces. Against the only one, a loosely measured enthalpy at Al's interface with Al₂O₃, r²SCAN bound the guest too weakly, by 57% of the measured size.", "clean_interface": {"method": "r²SCAN", "surface_cells_of_wire_and_partner": [13, 4], "angle_between_their_shortest_lattice_vectors_deg": 13.9, "wire_strain_percent": 0, "partner_principal_strains_percent": [-0.9, -0.9], "wire_thickness_A": 14.3, "partner_thickness_A": 11.2, "wire_atoms_in_a_full_layer": 13, "wire_atoms_added_at_the_interface": 0, "wires_outer_layers": [{"atoms": 13, "spacing_from_the_partners_first_layer_A": 1.63}], "pairs_across_the_interface": {"Ru-O": {"shortest_A": 1.97, "within_2.54_A": {"pairs_per_nm2": 19.4, "mean_A": 2.16}}, "Ru-Si": {"shortest_A": 2.73, "within_3.08_A": {"pairs_per_nm2": 4.9, "mean_A": 2.97}}}, "work_of_parting_one_layer_within_the_wire_J_m2": 5.56, "bonds_that_the_partners_bare_face_formed_A": {"O-O": [1.61, 1.61, 1.61, 1.61]}, "found_by": "learned potentials' searches over translations and the number of the wire's atoms, with the lowest forms relaxed in r²SCAN. The orientation and termination were chosen, and the interface was kept sharp."}, "doubts": ["Some of these results are doubtful; see the notes after them."], "in_the_perfect_crystal": [{"form": "interstitial", "r²SCAN": {"nearest_site_of_the_clean_cell_A": 1.89, "guest_to_neighbours_A": {"Ru": [2.02, 2.02, 2.02, 2.02, 2.02, 2.02]}, "guest_Voronoi_volume_A3": 8.2, "largest_move_of_the_host_A": 0.13, "guest_Bader_charge_e": -0.12}}, {"form": "in place of Ru", "r²SCAN": {"site_without_the_guest": {"neighbours": "12 Ru at a mean 2.67 Å", "Voronoi_volume_A3": 13.5}, "guest_off_that_site_A": 0.63, "guest_to_neighbours_A": {"Ru": [2.19, 2.2, 2.45, 2.46, 2.48, 2.48]}, "guest_Voronoi_volume_A3": 12.8, "largest_move_of_the_host_A": 0.06, "guest_Bader_charge_e": -0.16, "above_the_lowest_eV": 1.07}}], "at_the_interface": [{"form": "interstitial, 1.4 Å from the plane, towards the SiO2", "such_places_per_nm2": 1.21, "r²SCAN": {"nearest_site_of_the_clean_cell_A": 1.68, "guest_to_neighbours_A": {"O": [1.38, 1.39, 1.39]}, "guest_Voronoi_volume_A3": 7.5, "largest_move_of_the_host_A": 1.43, "guest_Bader_charge_e": 2.4, "segregation_energy_eV": -3.62}}, {"form": "interstitial, 1.0 Å from the plane, towards the SiO2", "such_places_per_nm2": 1.21, "r²SCAN": {"nearest_site_of_the_clean_cell_A": 1.04, "guest_to_neighbours_A": {"O": [1.35, 1.39]}, "guest_Voronoi_volume_A3": 9.6, "largest_move_of_the_host_A": 1.1, "guest_Bader_charge_e": 1.59, "segregation_energy_eV": -3.29}}, {"form": "interstitial, 0.9 Å from the plane, towards the SiO2", "such_places_per_nm2": 1.21, "r²SCAN": {"nearest_site_of_the_clean_cell_A": 1.16, "guest_to_neighbours_A": {"O": [1.36, 1.39]}, "guest_Voronoi_volume_A3": 8.9, "largest_move_of_the_host_A": 1.1, "guest_Bader_charge_e": 1.59, "segregation_energy_eV": -2.93}}, {"form": "interstitial, 0.9 Å from the plane, towards the SiO2", "such_places_per_nm2": 1.21, "r²SCAN": {"nearest_site_of_the_clean_cell_A": 1.04, "guest_to_neighbours_A": {"O": [1.34, 1.39]}, "guest_Voronoi_volume_A3": 9.7, "largest_move_of_the_host_A": 1.16, "guest_Bader_charge_e": 1.61, "segregation_energy_eV": -2.84}}, {"form": "interstitial, 1.0 Å from the plane, towards the SiO2", "such_places_per_nm2": 1.21, "r²SCAN": {"nearest_site_of_the_clean_cell_A": 1.14, "guest_to_neighbours_A": {"O": [1.36, 1.42]}, "guest_Voronoi_volume_A3": 9.1, "largest_move_of_the_host_A": 1.31, "guest_Bader_charge_e": 1.56, "segregation_energy_eV": -2.73}}, {"form": "interstitial, 1.1 Å from the plane, towards the SiO2", "such_places_per_nm2": 1.21, "r²SCAN": {"nearest_site_of_the_clean_cell_A": 1.31, "guest_to_neighbours_A": {"O": [1.35, 1.37]}, "guest_Voronoi_volume_A3": 10.3, "largest_move_of_the_host_A": 1.23, "guest_Bader_charge_e": 1.71, "segregation_energy_eV": -2.53}}], "lowest_form": {"segregation_energy_eV": {"r²SCAN": -3.62, "PBEsol": -3.27, "RPBE": -3.1}, "agreement": "The methods agree on the sign. In r²SCAN, PBEsol and RPBE the interface binds the guest. They span 0.52 eV, or 14% of the largest."}, "cohesion": {"method": "The cell is parted between its two materials by 13 Å of vacuum, with a dipole correction, and relaxed. The change in the work of separation is the guest's energy on the faces less that in its lowest form at the interface (Rice and Wang's measure), so a positive one strengthens it and a negative one embrittles it. This is ideal brittle parting, with no plasticity, and it matters only as far as the guest gathers there. r²SCAN relaxed 2 of the potential's forms on the faces. The two materials stay joined at the cell's second interface.", "lab_check": "This sort missed its lab check, of the sign of a guest's effect on adhesion. With the guest in the lowest form that counted on either face, r²SCAN (in some cases r²SCAN+rVV10) had the right sign in 12 of 13 cases where it lowers a measured adhesion, and in 6 of 11 where it raises one (3 of 11 before we found values on oxides' faces unsound, and stopped counting them). With the guest kept on the wire's face those were 9 of 13 and 9 of 11. Most of the measurements are loose, and a bare face can be far more reactive than a real one.", "doubts": ["The bare oxygen-rich face is far more reactive than a real one, and the lowest way of pairing its oxygens wasn't searched for.", "Some of these results are doubtful; see the notes after them."], "with_the_guest_on_the_face_of_the_wire": {"form": "added, 1.2 Å beyond the outermost plane of the face of Ru", "r²SCAN": {"guest_to_neighbours_A": {"Ru": [2.0, 2.01, 2.01]}, "largest_move_of_the_host_A": 0.12, "guest_Bader_charge_e": 0.02, "change_in_work_function_eV": 0.18, "segregation_energy_eV": -1.19}, "change_in_work_of_separation_eV_per_guest": {"r²SCAN": 2.43, "PBEsol": 2.13, "RPBE": 2.15}, "at_this_coverage": {"r²SCAN": {"J_m2": 0.47, "percent_of_the_clean_work": 10.9}}, "agreement": "The methods agree on the sign. In r²SCAN, PBEsol and RPBE it raises the work of this parting, which may not be the easiest. They span 0.30 eV, or 12% of the largest."}, "with_the_guest_on_the_face_of_the_other_material": "No value is given. That parting may be the easier one.", "notes_on_the_results": {"doubts": ["So its faces are metastable, and the value of a guest that disturbs them is unsure by up to about 3.3 eV."]}}, "structure": {"about": "The lowest form at the interface, relaxed in r²SCAN, in Å, from the guest outwards. The interface is normal to z.", "cell": [[9.465, 2.342, 0.0], [-6.761, 7.026, 0.0], [0.334, -0.033, 25.426]], "atoms": "B 0.00 0.00 0.00; O 1.29 -0.43 0.21; O -0.18 1.36 -0.19; O -1.17 -0.76 0.08; Ru -1.29 -0.70 -2.22; Ru 1.45 -0.70 -2.24; Ru 0.09 1.62 -2.28; Si -1.55 -2.28 0.72; Si -0.34 2.75 0.72; Si 2.68 -1.17 0.76; O -0.47 -2.42 1.88; O -1.15 2.18 1.99; O 0.66 -0.55 3.33; O 1.17 3.12 1.14; Si 0.82 -2.05 2.78; O -1.35 -3.31 -0.51; O 2.15 -2.20 1.88; Ru 0.02 -3.05 -2.24; Ru -2.62 1.65 -2.25; O 3.33 -1.85 -0.53; Ru 2.81 1.64 -2.25; O -1.05 3.83 -0.19; O 3.77 -0.19 1.44; Si -2.70 1.86 2.38; O -3.02 -2.45 1.35; O 1.80 1.76 3.31; O -3.60 1.82 1.04; O -2.84 0.42 3.09; Ru 0.10 0.06 -4.27; O -4.38 -0.43 -0.18; Si 2.15 3.05 2.42; Si 1.07 0.71 4.27; Ru -2.56 -3.05 -2.24; Ru -4.01 -0.65 -2.15; Ru -1.24 3.94 -2.20; Ru 2.83 -3.01 -2.23; Ru 4.12 -0.75 -2.22; Ru 1.46 4.00 -2.27; Ru -2.62 0.07 -4.25; Ru -1.26 -2.26 -4.27; Si -4.89 0.91 0.58; Ru 1.45 -2.27 -4.25; Ru -1.26 2.42 -4.27; O -0.30 1.28 4.91; Ru 2.81 0.08 -4.26; O 0.83 -3.11 3.97; Ru 1.46 2.42 -4.26; O -3.10 3.00 3.43; Si -3.72 -0.36 4.20; Si 5.15 -0.38 2.29; O 2.13 0.33 5.43; O -1.71 -3.05 4.82; Si -0.45 -3.98 4.43; Ru -5.35 1.69 -2.28; O -2.70 -0.71 5.41; O -5.83 1.81 -0.38; O -5.78 0.60 1.92; O 3.29 -1.89 4.81; O 5.17 -1.88 2.92; O 5.13 0.66 3.52; Ru -3.95 2.42 -4.28; Ru 4.16 -2.27 -4.27; Si -0.66 2.46 5.96; O -1.23 3.74 5.15; Ru -1.25 -0.71 -6.40; Si -1.84 -1.93 5.99; Ru 1.46 -0.71 -6.40; Ru 0.11 1.63 -6.40; Si 4.44 -2.76 4.08; O -0.37 -1.55 6.51; Si 2.95 -0.92 6.05; Ru -5.30 0.07 -4.26; O -4.94 0.51 4.80; Ru 5.50 0.09 -4.23; Ru 0.11 -3.05 -6.40; Ru -2.59 1.63 -6.40; Ru 2.81 1.63 -6.40; O 0.74 2.85 6.64; Ru -2.61 -3.05 -6.39; Ru -3.95 -0.72 -6.40; O -1.70 1.98 7.10; Ru 2.81 -3.05 -6.40; Ru -1.24 3.97 -6.39; O 2.08 -1.59 7.20; Ru 4.17 -0.71 -6.39; Ru 1.45 3.97 -6.40; O 4.38 -0.53 6.69; Si 0.60 -1.80 7.81; O -2.60 -2.47 7.30; O -4.22 2.21 6.65; Ru -6.66 2.43 -4.29; Si -5.45 1.34 6.10; Ru 6.84 -2.27 -4.26; Ru -5.30 1.63 -6.40; Si 1.83 2.86 7.81; Ru 0.12 0.06 -8.52; O -7.63 2.02 3.28; Si -3.13 2.25 7.83; Ru -1.24 -2.28 -8.53; Ru -2.59 0.06 -8.53; O 0.26 -0.63 8.90; Ru -1.23 2.40 -8.53; Ru 1.47 -2.28 -8.53; Ru 1.47 2.40 -8.53; Ru 2.82 0.06 -8.53; O -6.68 2.30 5.73; O 1.80 1.56 8.80; O 0.49 -3.20 8.59; O -6.11 0.39 7.22; Si 5.42 -0.41 7.90; O -3.47 1.08 8.94; Ru -3.94 2.40 -8.52; Ru 4.17 -2.28 -8.53; O 1.56 4.14 8.74; O 3.59 -3.38 8.64; Ru -5.29 0.06 -8.53; Ru 5.52 0.06 -8.53; O 4.84 0.74 8.93; Ru -0.86 -0.79 10.59; Ru 0.53 1.58 10.59; O 5.69 -1.63 8.97; Ru 1.73 -0.77 10.59; Ru -1.23 -0.74 -10.66; Ru 0.13 1.62 -10.66; Ru 1.48 -0.73 -10.67; Ru -2.27 1.51 10.65; Ru 0.50 -3.15 10.57; Ru 3.10 1.57 10.50; Ru -6.64 2.40 -8.53; Ru -2.57 1.62 -10.65; Ru 0.13 -3.07 -10.66; Ru 2.84 1.61 -10.67; Ru -3.56 -0.78 10.56; Ru 6.88 -2.28 -8.53; Ru -2.27 -3.15 10.62; Ru -0.88 3.94 10.63; Ru -3.93 -0.73 -10.67; Ru -2.57 -3.07 -10.67; Ru -1.23 3.95 -10.65; Ru 2.82 -3.06 -10.66; Ru 1.49 3.95 -10.66; Ru 4.17 -0.73 -10.68; Ru 3.22 -3.15 10.57; Ru 1.82 3.94 10.64; Ru 4.55 -0.81 10.59; Ru -4.87 1.56 10.60; Ru -5.29 1.61 -10.67; Ru 0.45 0.01 12.64; Ru -0.88 -2.34 12.61; Ru -2.23 0.00 12.66; Ru -0.87 2.34 12.63; Ru 1.83 -2.33 12.61; Ru 1.83 2.34 12.63; Ru 3.17 0.02 12.60; Ru -3.59 2.37 12.65; Ru -4.93 0.00 12.62; Ru 4.51 -2.34 12.64; Ru 5.87 0.02 12.62; Ru -6.28 2.35 12.64; Ru 7.23 -2.34 12.66"}, "notes_on_the_results": {"doubts": ["A form that counts at the interface moves three or more of the host's atoms by over 0.6 Å in this narrow cell, so its energy may depend on the coverage. "]}, "run_times": ["relaxations with the learned potential PET-MAD, which propose the guest's sites, 4 runs (96 to 159 atoms): 93 to 1,039 s each on 16 vCPUs (AMD EPYC, AMD EPYC 9755).", "r²SCAN relaxation, 4 runs (96 to 159 atoms): 108 to 465 s each on 8 vCPUs (AMD EPYC).", "r²SCAN single point, with a search for lower electronic states, in the DFT code, 3 runs (96 to 97 atoms): 428 to 1,106 s each on 16 vCPUs (AMD EPYC, Intel Xeon).", "PBEsol stresses of the perfect crystal, for its lattice, in the DFT code (2 atoms): 13 s on 16 vCPUs (AMD EPYC).", "PBEsol single point, with a search for lower electronic states, in the DFT code, 2 runs (96 to 97 atoms): 361 to 590 s each on 8 vCPUs (AMD EPYC).", "RPBE stresses of the perfect crystal, for its lattice, in the DFT code (2 atoms): 13 s on 16 vCPUs (AMD EPYC).", "RPBE single point, with a search for lower electronic states, in the DFT code, 2 runs (96 to 97 atoms): 391 to 434 s each on 8 vCPUs (AMD EPYC).", "r²SCAN relaxation, 12 runs (159 to 160 atoms): 451 to 2,517 s each on 16 vCPUs (AMD EPYC, Intel Xeon).", "r²SCAN single point, with a search for lower electronic states, in the DFT code, 2 runs (159 atoms): 54 to 86 s each on one H200.", "r²SCAN relaxation, 11 runs (159 to 160 atoms): 17 to 40 s each on one H100.", "r²SCAN single point, with a search for lower electronic states, in the DFT code, 7 runs (160 atoms): 55 to 92 s each on one H100.", "PBEsol single point, with a search for lower electronic states, in the DFT code, 2 runs (160 atoms): 25 to 41 s each on one H100.", "PBEsol single point, with a search for lower electronic states, in the DFT code, 2 runs (159 atoms): 25 to 33 s each on one H200.", "RPBE single point, with a search for lower electronic states, in the DFT code, 3 runs (159 to 160 atoms): 26 to 54 s each on one H100.", "r²SCAN relaxation (159 atoms): 20 s on one H200.", "RPBE single point, with a search for lower electronic states, in the DFT code (159 atoms): 42 s on one H200."]}